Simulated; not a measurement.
{"material": "β-Ga₂O₃/β-Al₀.₇₅In₀.₂₅GaO₃ on β-Ga₂O₃(001)", "family": "junctions of β-Ga₂O₃'s alloys", "design": {"substrate": "beta-Ga2O3", "face": "001", "first": "beta-Ga2O3", "second": "beta-Al0.75In0.25GaO3"}, "junction": "β-Ga₂O₃/β-Al₀.₇₅In₀.₂₅GaO₃ on β-Ga₂O₃(001)", "structure": "β-gallia", "substrate": "β-Ga₂O₃", "face": "(001)", "method": {"program": "dft", "version": "0.2.0 for most permittivities and relaxations of superlattices", "settings": "PAW at 520 eV. Each layer is relaxed in r²SCAN as a strained bulk crystal. Its band edges are those of a dielectric-dependent hybrid, which is PBE0 with its share of exact exchange set once to the inverse of the layer's electronic permittivity in r²SCAN. r²SCAN adds the shifts from a finer k-mesh and from spin–orbit coupling. The potentials at the atoms of an r²SCAN superlattice line up the two layers, whose middles are held while the interfaces relax, and the barriers are the mean of its two interfaces'."}, "check_against_measurements": {"summary": "The barrier for electrons was compared with 10 measured junctions of β-(Al,Ga)₂O₃ on β-Ga₂O₃ (Bhuiyan et al., 2020, 2021 and 2023; Wakabayashi et al., 2018), each a valence offset from photoemission plus measured gaps, with up to 52% Al, which was rounded to eighths. Its mean error was 0.07 eV in a value and 0.12 eV in a change between two junctions, but nine of the ten come from one laboratory and are uncertain by 0.15 to 0.2 eV, and four are on (100), which isn't offered here since its calculated value depends by up to 0.2 eV on where the alloy's cell is cut. The barrier for holes, on which the type of alignment rests, failed its check, and the face's effect, alloys with In or more Al, other substrates and the gaps are unchecked.", "properties": {"barrier for electrons": {"bar": "met", "least_change_taken_as_resolved": "0.2 eV"}}, "failed": {"barrier for holes": "an error in a change of 0.133 eV, against a bar of 0.06 and 0.125 for predicting no change"}}, "warnings": "An alloy is one small ordered cell, the interfaces are undoped, and the atoms don't vibrate. Whether a layer could be grown, or would relax its strain, separate or take another structure, is untested.", "definitions": "The barrier for electrons is the second layer's conduction edge less the first's, and that for holes is the first's valence edge less the second's. Of the four methods, the last is the result, and the only one that the check against measurements speaks of. The substrate only sets the lattice in the plane. Strain is positive under tension, against a lattice that in an alloy is interpolated linearly between calculated ones.", "barriers_from_the_first_layer_into_the_second_eV": {"r²SCAN": {"electrons": 0.416, "holes": -0.14}, "HSE06": {"electrons": 0.363, "holes": -0.131}, "dielectric-dependent hybrid": {"electrons": 0.443, "holes": 0.012}, "that hybrid with spin–orbit coupling": {"electrons": 0.443, "holes": 0.013}}, "calculated_alignment": "between straddling and staggered, as one barrier is under 0.1 eV", "layers": [{"material": "β-Ga₂O₃", "is_an_ordered_model_of_an_alloy": false, "strains_along_the_cell_vectors_in_the_plane_percent": [0.0, 0.0], "principal_strains_in_the_plane_percent": [0.0, 0.0], "strain_along_the_growth_percent": -0.01, "mean_bonds_A": {"Ga–O": 1.998, "Ga–O in tetrahedra": 1.844}, "electronic_permittivity_r2scan": 3.77, "share_of_exact_exchange": 0.265, "orbitals_of_the_edges_r2scan": {"valence": {"O 2p": 0.986, "Ga 4p": 0.005, "Ga 3d": 0.007}, "conduction": {"O 2s": 0.318, "O 2p": 0.009, "Ga 4s": 0.66, "Ga 4p": 0.012}}, "gap_eV": {"r²SCAN": 3.023, "HSE06": 4.17, "dielectric-dependent hybrid": 5.04, "that hybrid with spin–orbit coupling": 5.041}, "structure_before_relaxing_A": {"symbols": ["O", "O", "O", "O", "O", "O", "O", "O", "O", "O", "O", "O", "Ga", "Ga", "Ga", "Ga", "Ga", "Ga", "Ga", "Ga"], "cell": [[12.254, 0.0, 0.0], [0.0, 3.039, 0.0], [-1.386625, 0.0, 5.641077]], "positions": [[1.869381, 0.0, 0.620518], [7.996381, 1.5195, 0.620518], [5.721621, 0.0, 1.449757], [11.848621, 1.5195, 1.449757], [9.528103, 0.0, 2.465151], [3.401103, 1.5195, 2.465151], [1.339272, 0.0, 3.175926], [7.466272, 1.5195, 3.175926], [5.145753, 0.0, 4.19132], [-0.981247, 1.5195, 4.19132], [8.997993, 0.0, 5.020559], [2.870993, 1.5195, 5.020559], [7.65224, 0.0, 1.771298], [1.52524, 1.5195, 1.771298], [3.215135, 0.0, 3.869779], [9.342135, 1.5195, 3.869779], [10.866882, 0.0, 1.156421], [4.739882, 1.5195, 1.156421], [0.000493, 0.0, 4.484656], [6.127493, 1.5195, 4.484656]]}, "structure_after_relaxing_A": {"symbols": ["O", "O", "O", "O", "O", "O", "O", "O", "O", "O", "O", "O", "Ga", "Ga", "Ga", "Ga", "Ga", "Ga", "Ga", "Ga"], "cell": [[12.254, 0.0, 0.0], [0.0, 3.039, 0.0], [-1.386338, 0.0, 5.640738]], "positions": [[1.861229, -0.0, 0.615715], [7.988229, 1.5195, 0.615715], [5.726313, -0.0, 1.445238], [11.853313, 1.5195, 1.445238], [9.524832, -0.0, 2.462098], [3.397832, 1.5195, 2.462098], [1.34283, -0.0, 3.178639], [7.46983, 1.5195, 3.178639], [5.141349, -0.0, 4.1955], [-0.985651, 1.5195, 4.1955], [9.006433, -0.0, 5.025023], [2.879433, 1.5195, 5.025023], [7.636168, -0.0, 1.773907], [1.509168, 1.5195, 1.773907], [3.231494, -0.0, 3.866831], [9.358494, 1.5195, 3.866831], [10.86025, -0.0, 1.157464], [4.73325, 1.5195, 1.157464], [0.007411, -0.0, 4.483274], [6.134411, 1.5195, 4.483274]]}}, {"material": "β-Al₀.₇₅In₀.₂₅GaO₃", "is_an_ordered_model_of_an_alloy": true, "strains_along_the_cell_vectors_in_the_plane_percent": [-0.11, 0.07], "principal_strains_in_the_plane_percent": [-0.11, 0.07], "strain_along_the_growth_percent": 0.21, "mean_bonds_A": {"In–O": 2.134, "Al–O": 1.952, "Ga–O in tetrahedra": 1.848}, "electronic_permittivity_r2scan": 3.5, "share_of_exact_exchange": 0.286, "orbitals_of_the_edges_r2scan": {"valence": {"O 2p": 0.982, "Ga 3d": 0.009}, "conduction": {"O 2s": 0.293, "O 2p": 0.071, "In 5s": 0.152, "Al 3s": 0.125, "Ga 4s": 0.345, "Ga 4p": 0.008}}, "gap_eV": {"r²SCAN": 3.299, "HSE06": 4.403, "dielectric-dependent hybrid": 5.495, "that hybrid with spin–orbit coupling": 5.496}, "structure_before_relaxing_A": {"symbols": ["O", "O", "O", "O", "O", "O", "O", "O", "O", "O", "O", "O", "In", "Al", "Al", "Al", "Ga", "Ga", "Ga", "Ga"], "cell": [[12.254, 0.0, 0.0], [0.0, 3.039, 0.0], [-1.343293, 0.0, 5.632885]], "positions": [[1.874148, 0.0, 0.619617], [8.001148, 1.5195, 0.619617], [5.732758, 0.0, 1.447651], [11.859758, 1.5195, 1.447651], [9.547039, 0.0, 2.461571], [3.420039, 1.5195, 2.461571], [1.363668, 0.0, 3.171314], [7.490668, 1.5195, 3.171314], [5.177949, 0.0, 4.185233], [-0.949051, 1.5195, 4.185233], [9.036559, 0.0, 5.013267], [2.909559, 1.5195, 5.013267], [7.665846, 0.0, 1.768726], [1.538846, 1.5195, 1.768726], [3.244861, 0.0, 3.864159], [9.371861, 1.5195, 3.864159], [10.875765, 0.0, 1.154741], [4.748765, 1.5195, 1.154741], [0.034942, 0.0, 4.478143], [6.161942, 1.5195, 4.478143]]}, "structure_after_relaxing_A": {"symbols": ["O", "O", "O", "O", "O", "O", "O", "O", "O", "O", "O", "O", "In", "Al", "Al", "Al", "Ga", "Ga", "Ga", "Ga"], "cell": [[12.254, 0.0, 0.0], [0.0, 3.039, 0.0], [-1.369982, 0.0, 5.64398]], "positions": [[1.860634, -0.0, 0.684577], [8.053417, 1.5195, 0.452719], [5.545358, 0.0, 1.35863], [11.956589, 1.5195, 1.500526], [9.674796, -0.0, 2.593518], [3.307702, 1.5195, 2.451292], [1.361342, 0.0, 3.170781], [7.562105, 1.5195, 3.339282], [5.035509, 0.0, 4.094743], [-0.94252, 1.5195, 4.248225], [9.186538, 0.0, 5.064156], [2.862041, 1.5195, 4.898845], [7.629882, -0.0, 1.793248], [1.511179, 1.5195, 1.809428], [3.173272, 0.0, 3.794444], [9.465097, 1.5195, 3.966608], [10.953146, -0.0, 1.218955], [4.554467, 1.5195, 1.057027], [0.052986, -0.0, 4.530886], [6.03664, 1.5195, 4.411907]]}}], "superlattice": {"thicknesses_A": {"β-Al₀.₇₅In₀.₂₅GaO₃": 14.1, "β-Ga₂O₃": 14.1}, "atoms_held": [1, 4, 7, 10, 13, 16, 19, 21, 23, 25, 26, 28, 31, 34, 37, 39, 41, 44, 46, 48, 51, 53, 54, 56, 58, 60, 63, 66, 69, 72, 75, 78, 80, 82, 85, 88, 91, 93, 95, 98], "structure_before_relaxing_A": {"symbols": ["O", "O", "O", "O", "O", "O", "O", "O", "O", "O", "O", "O", "O", "O", "O", "O", "O", "O", "O", "O", "O", "O", "O", "O", "O", "O", "O", "O", "O", "O", "In", "In", "In", "Al", "Al", "Al", "Al", "Al", "Al", "Al", "Ga", "Ga", "Ga", "Ga", "Ga", "Ga", "Ga", "Ga", "Ga", "Ga", "O", "O", "O", "O", "O", "O", "O", "O", "O", "O", "O", "O", "O", "O", "O", "O", "O", "O", "O", "O", "O", "O", "O", "O", "O", "O", "O", "O", "O", "O", "Ga", "Ga", "Ga", "Ga", "Ga", "Ga", "Ga", "Ga", "Ga", "Ga", "Ga", "Ga", "Ga", "Ga", "Ga", "Ga", "Ga", "Ga", "Ga", "Ga"], "cell": [[12.254, 0.0, 0.0], [0.0, 3.039, 0.0], [5.3632, 0.0, 28.211795]], "positions": [[1.860634, 0.0, 0.684577], [12.744652, 0.0, 6.328557], [11.37467, 0.0, 11.972537], [8.053417, 1.5195, 0.452719], [6.683435, 1.5195, 6.096699], [5.313453, 1.5195, 11.740679], [5.545358, 0.0, 1.35863], [4.175376, 0.0, 7.00261], [2.805394, 0.0, 12.64659], [11.956589, 1.5195, 1.500526], [10.586607, 1.5195, 7.144506], [9.216625, 1.5195, 12.788486], [9.674796, 0.0, 2.593518], [8.304814, 0.0, 8.237498], [6.934832, 0.0, 13.881478], [3.307702, 1.5195, 2.451292], [1.93772, 1.5195, 8.095272], [12.821738, 1.5195, 13.739252], [1.361342, 0.0, 3.170781], [12.24536, 0.0, 8.814761], [7.562105, 1.5195, 3.339282], [6.192123, 1.5195, 8.983262], [5.035509, 0.0, 4.094743], [3.665527, 0.0, 9.738723], [11.31148, 1.5195, 4.248225], [9.941498, 1.5195, 9.892205], [9.186538, 0.0, 5.064156], [7.816556, 0.0, 10.708136], [2.862041, 1.5195, 4.898845], [13.746059, 1.5195, 10.542825], [7.629882, 0.0, 1.793248], [6.2599, 0.0, 7.437228], [4.889918, 0.0, 13.081208], [1.511179, 1.5195, 1.809428], [12.395197, 1.5195, 7.453408], [11.025215, 1.5195, 13.097388], [3.173272, 0.0, 3.794444], [1.80329, 0.0, 9.438424], [9.465097, 1.5195, 3.966608], [8.095115, 1.5195, 9.610588], [10.953146, 0.0, 1.218955], [9.583164, 0.0, 6.862935], [8.213182, 0.0, 12.506915], [4.554467, 1.5195, 1.057027], [3.184485, 1.5195, 6.701007], [14.068503, 1.5195, 12.344987], [12.306986, 0.0, 4.530886], [10.937004, 0.0, 10.174866], [6.03664, 1.5195, 4.411907], [4.666658, 1.5195, 10.055887], [9.997105, 0.0, 17.546034], [8.610767, 0.0, 23.186772], [3.870105, 1.5195, 17.546034], [14.737767, 1.5195, 23.186772], [13.862189, 0.0, 18.375557], [12.475851, 0.0, 24.016295], [7.735189, 1.5195, 18.375557], [6.348851, 1.5195, 24.016295], [5.406708, 0.0, 19.392417], [16.27437, 0.0, 25.033155], [11.533708, 1.5195, 19.392417], [10.14737, 1.5195, 25.033155], [10.865044, 0.0, 14.46822], [9.478706, 0.0, 20.108958], [8.092368, 0.0, 25.749696], [4.738044, 1.5195, 14.46822], [15.605706, 1.5195, 20.108958], [14.219368, 1.5195, 25.749696], [14.663563, 0.0, 15.485081], [13.277225, 0.0, 21.125819], [11.890887, 0.0, 26.766557], [8.536563, 1.5195, 15.485081], [7.150225, 1.5195, 21.125819], [5.763887, 1.5195, 26.766557], [6.274647, 0.0, 16.314604], [4.888309, 0.0, 21.955342], [15.755971, 0.0, 27.59608], [12.401647, 1.5195, 16.314604], [11.015309, 1.5195, 21.955342], [9.628971, 1.5195, 27.59608], [15.772044, 0.0, 18.704226], [14.385706, 0.0, 24.344964], [9.645044, 1.5195, 18.704226], [8.258706, 1.5195, 24.344964], [12.753708, 0.0, 15.156412], [11.36737, 0.0, 20.79715], [9.981032, 0.0, 26.437888], [6.626708, 1.5195, 15.156412], [5.24037, 1.5195, 20.79715], [16.108032, 1.5195, 26.437888], [6.742126, 0.0, 18.087783], [5.355788, 0.0, 23.728521], [12.869126, 1.5195, 18.087783], [11.482788, 1.5195, 23.728521], [9.529625, 0.0, 15.772855], [8.143287, 0.0, 21.413593], [6.756949, 0.0, 27.054331], [3.402625, 1.5195, 15.772855], [14.270287, 1.5195, 21.413593], [12.883949, 1.5195, 27.054331]]}, "structure_after_relaxing_A": {"symbols": ["O", "O", "O", "O", "O", "O", "O", "O", "O", "O", "O", "O", "O", "O", "O", "O", "O", "O", "O", "O", "O", "O", "O", "O", "O", "O", "O", "O", "O", "O", "In", "In", "In", "Al", "Al", "Al", "Al", "Al", "Al", "Al", "Ga", "Ga", "Ga", "Ga", "Ga", "Ga", "Ga", "Ga", "Ga", "Ga", "O", "O", "O", "O", "O", "O", "O", "O", "O", "O", "O", "O", "O", "O", "O", "O", "O", "O", "O", "O", "O", "O", "O", "O", "O", "O", "O", "O", "O", "O", "Ga", "Ga", "Ga", "Ga", "Ga", "Ga", "Ga", "Ga", "Ga", "Ga", "Ga", "Ga", "Ga", "Ga", "Ga", "Ga", "Ga", "Ga", "Ga", "Ga"], "cell": [[12.254, 0.0, 0.0], [0.0, 3.039, 0.0], [5.3632, 0.0, 28.211795]], "positions": [[1.840851, -0.0, 0.693107], [12.744652, 0.0, 6.328557], [11.378577, 0.0, 11.964118], [8.122143, 1.5195, 0.45196], [6.683435, 1.5195, 6.096699], [5.295549, 1.5195, 11.733629], [5.566239, -0.0, 1.391709], [4.175376, 0.0, 7.00261], [2.772777, -0.0, 12.639927], [11.948224, 1.5195, 1.486222], [10.586607, 1.5195, 7.144506], [9.215839, 1.5195, 12.77465], [9.68114, -0.0, 2.605802], [8.304814, 0.0, 8.237498], [6.908193, 0.0, 13.804638], [3.302371, 1.5195, 2.463717], [1.93772, 1.5195, 8.095272], [12.81619, 1.5195, 13.728373], [1.357084, -0.0, 3.171608], [12.24536, 0.0, 8.814761], [7.561992, 1.5195, 3.334863], [6.192123, 1.5195, 8.983262], [5.03075, -0.0, 4.103023], [3.665527, 0.0, 9.738723], [11.312867, 1.5195, 4.248745], [9.941498, 1.5195, 9.892205], [9.186538, 0.0, 5.064156], [7.812462, 0.0, 10.693137], [2.862041, 1.5195, 4.898845], [13.739284, 1.5195, 10.534182], [7.652379, 0.0, 1.780641], [6.2599, 0.0, 7.437228], [4.840938, -0.0, 13.061615], [1.503836, 1.5195, 1.808785], [12.395197, 1.5195, 7.453408], [11.025548, 1.5195, 13.087402], [3.168933, -0.0, 3.801651], [1.80329, 0.0, 9.438424], [9.463921, 1.5195, 3.968327], [8.095115, 1.5195, 9.610588], [10.942396, -0.0, 1.221234], [9.583164, 0.0, 6.862935], [8.218704, 0.0, 12.478792], [4.576903, 1.5195, 1.108483], [3.184485, 1.5195, 6.701007], [14.051796, 1.5195, 12.334934], [12.306986, 0.0, 4.530886], [10.938444, 0.0, 10.168111], [6.03664, 1.5195, 4.411907], [4.664776, 1.5195, 10.047183], [10.022468, 0.0, 17.558411], [8.610767, 0.0, 23.186772], [3.855828, 1.5195, 17.555626], [14.737767, 1.5195, 23.186772], [13.862189, 0.0, 18.375557], [12.481835, -0.0, 24.027073], [7.735189, 1.5195, 18.375557], [6.343001, 1.5195, 24.00055], [5.406708, 0.0, 19.392417], [16.290007, -0.0, 25.052148], [11.533708, 1.5195, 19.392417], [10.137008, 1.5195, 25.015623], [10.847171, 0.0, 14.433349], [9.478706, 0.0, 20.108958], [8.069528, -0.0, 25.733724], [4.748445, 1.5195, 14.594951], [15.605706, 1.5195, 20.108958], [14.244906, 1.5195, 25.737672], [14.633436, -0.0, 15.452579], [13.277225, 0.0, 21.125819], [11.845391, -0.0, 26.747229], [8.578527, 1.5195, 15.531277], [7.150225, 1.5195, 21.125819], [5.805778, 1.5195, 26.785294], [6.30907, 0.0, 16.337716], [4.888309, 0.0, 21.955342], [15.843969, 0.0, 27.646156], [12.394502, 1.5195, 16.306429], [11.015309, 1.5195, 21.955342], [9.537617, 1.5195, 27.542651], [15.772044, 0.0, 18.704226], [14.410637, 0.0, 24.345818], [9.645044, 1.5195, 18.704226], [8.238542, 1.5195, 24.340378], [12.719743, -0.0, 15.134792], [11.36737, 0.0, 20.79715], [9.94405, -0.0, 26.39991], [6.68606, 1.5195, 15.203162], [5.24037, 1.5195, 20.79715], [16.143426, 1.5195, 26.479879], [6.750174, -0.0, 18.106346], [5.355788, 0.0, 23.728521], [12.861673, 1.5195, 18.08604], [11.482788, 1.5195, 23.728521], [9.564922, 0.0, 15.783885], [8.143287, 0.0, 21.413593], [6.786901, -0.0, 27.10793], [3.349155, 1.5195, 15.80764], [14.270287, 1.5195, 21.413593], [12.857475, 1.5195, 26.963309]]}}, "run_times": ["r²SCAN relaxation of a strained layer in the DFT code (20 atoms): 25 s on 16 vCPUs (AMD EPYC).", "r²SCAN bands and permittivity of a strained layer in the DFT code (20 atoms): 334 s on 16 vCPUs (AMD EPYC).", "r²SCAN, HSE06, dielectric-dependent hybrid and spin–orbit levels of a strained layer in the DFT code (20 atoms): 135 s on 16 vCPUs (Intel Xeon).", "r²SCAN relaxation of a strained layer in the DFT code (20 atoms): 32 s on 16 vCPUs (AMD EPYC).", "r²SCAN bands and permittivity of a strained layer in the DFT code (20 atoms): 79 s on 16 vCPUs (AMD EPYC).", "r²SCAN, HSE06, dielectric-dependent hybrid and spin–orbit levels of a strained layer in the DFT code (20 atoms): 87 s on 16 vCPUs (AMD EPYC).", "r²SCAN relaxation of the superlattice (100 atoms): 135 s on 16 vCPUs (Intel Xeon)."]}